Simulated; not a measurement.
{"formula": "CsAgPSe3", "space_group": "P2_1/c", "property": "Bader charges", "method": {"name": "r²SCAN+rVV10, with Bader's analysis of the density", "program": "our DFT code", "known_error": "In our tests on over 100 crystals, our DFT code's and VASP's mean charges of an element differed by 0.01 e in the median, and by about 0.3 e at most, in perchlorates, where our DFT code's match a calculation with all the electrons."}, "notes": ["A Bader charge is not an oxidation state: in a salt it's usually smaller, and in an alloy it also counts how the atoms share the space.", "Our own script averages the atoms' charges, and gives any maximum of the density on a bond between two like atoms of a non-metal or metalloid to those atoms.", "The remaining notes are on the crystal's structure and ground state.", "r²SCAN+rVV10 puts Cu's and Ag's filled d levels too high, so such a compound's gap is typically 0.6 to 1.1 eV too narrow, and can close."], "structure": {"cell": {"a": 6.784, "b": 12.468, "c": 10.251, "beta": 125.39}, "sites": [["Cs", "4e", 0.2425, 0.1676, 0.4877], ["Ag", "4e", 0.1801, 0.561, 0.639], ["P", "4e", 0.3468, 0.5409, 0.3834], ["Se", "4e", 0.0672, 0.0829, 0.7469], ["Se", "4e", 0.2379, 0.6808, 0.457], ["Se", "4e", 0.4926, 0.5922, 0.2514]], "relaxed_in": "r²SCAN+rVV10", "starting_structure": "a calculated one from the Materials Project"}, "values": {"mean_charges_e": {"Cs": 0.81, "Ag": 0.25, "P": 0.43, "Se": -0.5}, "mean_basin_volumes_Å3": {"Cs": 37.7, "Ag": 23.5, "P": 14.7, "Se": 33.6}}, "ground_state": {"method": "r²SCAN+rVV10", "program": "our DFT code", "energy_above_hull_meV_per_atom": 0, "magnetic_order": "none"}, "run_times": {"this_property": ["Our DFT code, r²SCAN+rVV10 single point with Bader charges (24 atoms, 60 k-points): 31 s on 16 vCPUs (AMD EPYC)."]}}